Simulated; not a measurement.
{"formula": "Mg3FeAl8Si10O36", "space_group": "C2", "property": "surface energy and band edges", "of": {"face": "(1 3 0)", "terminations": ["2 O (out of AlSiO5), with O at 0.22 Å, Mg2Al (out of Mg3FeAl2) at 0.80 Å, AlSiO3 (out of AlSiO5) at 1.61 Å and 2 O at 1.83 Å beneath it as cut", "2 O (out of AlSiO5), with O at 0.23 Å, MgFeAl (out of Mg3FeAl2) at 0.82 Å, AlSiO3 (out of AlSiO5) at 1.65 Å and 4 O at 1.91 Å beneath it as cut"]}, "method": {"name": "r²SCAN+U (U = 2.5 eV on Fe) on a slab", "program": "dft"}, "notes": ["The cut isn't flat, but goes round some atoms.", "The cut breaks 3.8 Mg–O (2.09 to 2.11 Å), 2.5 Al–O (1.71 to 1.72 Å), 2.5 Si–O (1.64 Å) and 1.3 Fe–O (2.15 Å) bonds per nm², for the two new faces together.", "The slab's two sides differ, so its energy and stress are their means, and any pair of numbers is in the order of the terminations.", "In the slab, the orbitals that have a U started from the crystal's own filling. The free atoms were slightly shaken. The outer ions' other fillings weren't searched, and one may lie lower.", "The slab is bare and stoichiometric. A learned potential (PET-OMat) chose its cut and starting positions, from which r²SCAN+U relaxed it, with its middle held.", "The remaining notes are on the crystal's structure and ground state.", "In our tests on oxides, the gap in r²SCAN with a U missed measured ones by 0.5 eV on average, and was about as often too wide as too narrow.", "r²SCAN+U can choose the wrong magnetic order, or give one to a crystal that really has none."], "caution": "Some of these results are doubtful; see the notes after them.", "values": {"mean_surface_energy_J_per_m2": null, "ionisation_energy_eV": null, "electron_affinity_eV": null}, "structure": {"cell": {"a": 9.755, "b": 17.137, "c": 9.352, "beta": 89.9}, "sites": [["Mg", "2a", 0, 0.0002, 0], ["Mg", "2a", 0, 0.3251, 0], ["Mg", "2b", 0, 0.3253, 0.5], ["Fe", "2b", 0, -0.0002, 0.5], ["Al", "4c", 0.1917, 0.2133, 0.7506], ["Al", "4c", 0.1923, 0.1122, 0.2495], ["Al", "4c", 0.247, 0.412, 0.5005], ["Al", "4c", 0.2508, 0.4122, 1.0003], ["Si", "2a", 0, 0.1627, 0], ["Si", "2b", 0, 0.1645, 0.5], ["Si", "4c", 0.0789, 0.4699, 0.7518], ["Si", "4c", 0.0779, 0.8543, 0.2496], ["Si", "4c", 0.236, 0.5274, 0.2486], ["Si", "4c", 0.2378, 0.7979, 0.7497], ["O", "4c", 0.0773, 0.4998, 0.2438], ["O", "4c", 0.0803, 0.8278, 0.7485], ["O", "4c", 0.0831, 0.1004, 0.0993], ["O", "4c", 0.083, 0.2263, 0.6002], ["O", "4c", 0.0838, 0.2252, 0.9016], ["O", "4c", 0.0864, 0.1026, 0.4031], ["O", "4c", 0.1006, 0.415, 0.61], ["O", "4c", 0.1039, 0.4147, 0.8922], ["O", "4c", 0.1023, 0.9097, 0.1091], ["O", "4c", 0.1055, 0.9073, 0.3928], ["O", "4c", 0.1876, 0.539, 0.7502], ["O", "4c", 0.1835, 0.7838, 0.2473], ["O", "4c", 0.1895, 0.3362, 0.1089], ["O", "4c", 0.188, 0.3354, 0.392], ["O", "4c", 0.1889, 0.9888, 0.8917], ["O", "4c", 0.1972, 0.9887, 0.6077], ["O", "4c", 0.2514, 0.6189, 0.2497], ["O", "4c", 0.2478, 0.706, 0.7515]], "relaxed_in": "r²SCAN+U (U = 2.5 eV on Fe)", "starting_structure": "a calculated one from the Materials Project", "slab": {"atoms": 174, "thickness_A": 14.8, "surface_cell": {"a": 9.35, "b": 16.96, "gamma": 89.9}}}, "ground_state": {"method": "r²SCAN+U", "program": "dft", "energy_above_hull_meV_per_atom": 3, "magnetic_order": "ferromagnetic", "kind_of_order_is_decided_in_this_method": false}, "notes_on_the_results": {"notes": ["Those differ slightly, which adds to the error of any difference between the runs, and can by itself fail a check.", "The slab, or the cell that it's set against, may not have kept the crystal's state of spins and orbitals. So its figures are unreliable, and none is given as a value.", "The remaining notes are on the crystal's structure and ground state.", "The magnetic order is undecided, since the lowest states are too close to rank with confidence. The spins lie 9.4 Å or more apart and hardly couple, so they would be paramagnetic at all but the lowest temperatures."], "on_the_method": {"known_error": "None applies, since it gives no value."}}, "run_times": {"this_property": ["The learned potential PET-OMat, first guess at the structure, which DFT may not use (58 atoms): 18 s on 4 vCPUs (AMD EPYC).", "The learned potential PET-OMat, screening and relaxations of candidate slabs, 10 runs: from 7 s (at most 96 atoms) to 21 min (at most 200 atoms, 12 faces) on 16 vCPUs, summing to 40 min.", "r²SCAN+U single point, 20 runs (spin-polarised): from 21 s (58 atoms, 3×3×3 k-mesh) to 69 min (290 atoms, 6 k-points, cell with vacuum) on 16 vCPUs, summing to 3.3 h.", "r²SCAN+U single point, 6 runs (spin-polarised, cell with vacuum): from 19 min (174 atoms, 24 k-points) to 2.6 h (290 atoms, 24 k-points) on 32 vCPUs, summing to 5.7 h.", "r²SCAN+U relaxation in a fixed cell, with its SCF unconverged (174 atoms, 2 k-points, spin-polarised, cell with vacuum, 5 steps): 64 min on 32 vCPUs (Intel Xeon).", "r²SCAN+U relaxation in a fixed cell (174 atoms, 2 k-points, spin-polarised, cell with vacuum, 24 steps): 7.8 h on 32 vCPUs (Intel Xeon).", "r²SCAN+U relaxation in a fixed cell, 5 runs (spin-polarised): from 64 s (58 atoms, 24 k-points, 5 steps) to 8.2 min (174 atoms, 6 k-points, cell with vacuum, 11 steps) on 16 vCPUs, summing to 19 min.", "r²SCAN+U single point, with its SCF unconverged, 2 runs (290 atoms, 6 k-points, spin-polarised, cell with vacuum): 2.1 to 2.9 h each on 32 vCPUs (Intel Xeon).", "r²SCAN+U single point, out of memory (290 atoms, 6 k-points, spin-polarised, cell with vacuum): 53 s on 32 vCPUs (Intel Xeon).", "r²SCAN+U single point with band energies, 3 runs (spin-polarised): from 22 s (58 atoms, 12 k-points, bands at 1 k-point) to 14 min (174 atoms, 9 k-points, bands at 14 k-points, cell with vacuum) on 16 vCPUs (Intel Xeon), summing to 15 min.", "HSE06 single point with band energies (58 atoms, 8 k-points, bands at 1 k-point, spin-polarised): 2.1 min on 32 vCPUs (Intel Xeon).", "Together these used 705 vCPU-hours.", "These runs were for 7 cuts of its faces together."]}}